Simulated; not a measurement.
{"property": "the formation energy and dipole of a step, from a vicinal face", "crystal": "hcp Ru", "terrace": "(10-10)", "step": "the step along [0001]", "vicinal_face": "(6-1-50)", "PBEsol_sizes_ang": {"terraces' width": 14.78, "step's period": 4.24, "step's height": 2.33}, "series": ["The step along [0001] on Ru(10-10), by the terraces' width", "The step along [0001] between (10-10) terraces, on the (6-1-50) faces of hcp crystals, by the crystal"], "method": "Plane-wave PAW DFT in VASP 6.6.1, in r²SCAN+rVV10, PBEsol, RPBE and LDA, with the dataset Ru (made for PBE), a cutoff of 400 eV and 0.3 eV of first-order Methfessel–Paxton smearing, from which the energies are extrapolated to none. In rVV10, b is 11.95. PBEsol relaxed the atoms, keeping their symmetry, until no force passed 0.010 eV/Å, with rough real-space projectors and 12 k-points in the whole zone. Each method's energy is a single point on that structure, stretched to the method's own bulk lattice, on 64 k-points in PBEsol and as dense a mesh in the others. Each slab's energy includes a small correction for the truncation of its Ewald sum. The runs have no spin. There is no spin–orbit, zero-point or thermal term. No reconstruction was tried, though some real faces and edges have one.", "definitions": "A vicinal face is a regular staircase of terraces and steps, each one layer high. The step's energy is the face's energy less that of its terraces, for each period or length of step, so it includes the steps' interaction at this spacing. The terraces' part is read from a straight line through the energies of relaxed flat slabs of 3 to 11 layers, whose single points have 936 k-points, at as many Ru atoms for the area projected on the terrace. That fit, and the mean that gives the terrace's work function, weight the thicker slabs more. A layer is a close pair of atomic planes, and the terrace ends in a whole pair. The edge can end at different rows of atoms, and 2 such endings are given, from the lowest in PBEsol up. The dipole is the fall in the work function from the flat terrace's, times the face's area for each period of step and the vacuum's permittivity, and is positive with its positive end outward. Each slab was cut from the bulk crystal with a centre of inversion, so that its two faces are alike, and no atom is held. Lengths are in Å, and atoms are listed from the outermost in. Neighbours are those within 3.15 Å as cut. An atom's move and the mean change in its distances to them are from the slab as cut. Its d centre is the mean energy of its filled d states, relative to the Fermi level.", "known_errors": "This method missed our check against 13 measured step energies, some of which are free energies at high temperature. r²SCAN+rVV10's median error was 17% (PBEsol 11%, LDA 14%, RPBE 41%), within our mark of 20%, but only 61% of clearly different pairs came in the right order, where we asked for 80%. Its eight values on Cu, Ag, Pt and Pb were all within 20%, and two on TiN(100) within 31%. On Nb(110) it was five times the measured value, whose surface probably held oxygen. Its dipoles were 28% under the measured one on Cu(111), and 76% under on Pt(111). In PBEsol tests, steps' energies on Cu(111), Cu(100), Ru(0001), Mo(110) and Ir(111) stayed within ±1.5% in slabs 16 to 24 Å thick. Al's were up to 17% higher at 18 Å than at 24 Å with a denser k-mesh and wider smearing, and their dipoles were up to 3.5 times as large, or of the other sign. From 24 to 36 Å, four of Al's then stayed within ±3%, though their dipoles still moved by 10 to 28%. One on Ir(110) varied by ±9% from 18 to 30 Å, one on Pb(100) by ±10% from 18 to 24 Å, and one on Pb(111) by ±13% from 18 to 36 Å. On wide terraces of Cu and Ag, a k-mesh 1.7 times as dense each way moved them by 1 to 3%. Relaxing in each method moved those on Cu, Ru, Mo and TiN(100) by at most 0.5%. None of 13 steps found a lower structure when shaken in a cell twice as long.", "endings": [{"ending": "the first, in which the atom with fewest neighbours is Ru, with 7", "step_energy_meV_per_period": {"r²SCAN+rVV10": 1112, "PBEsol": 1086, "RPBE": 917, "LDA": 1132}, "step_energy_meV_per_ang": {"r²SCAN+rVV10": 261.4, "PBEsol": 256.4, "RPBE": 213.3, "LDA": 268.4}, "agreement": "The methods agree on its sign, and their range is 20% of their mean.", "changes_in_PBEsol's_energy_per_period_in_numerical_checks": {"a slab about 13 Å thick in place of 18": "+24 meV (2%)", "a k-mesh about 1.25 times as coarse each way": "+8 meV (1%)", "the two flat slabs of the nearest thicknesses in place of the line through all": "+18 meV (2%)"}, "trial_with_spin": "In r²SCAN+rVV10, on the relaxation's k-mesh and begun with 1 μB on each transition-metal atom, the thinner slab kept up to 1.16 μB on an atom, and changed in energy by -173 meV for each period of step, with its terrace and all that lies beneath.", "vicinal_face's_surface_energy_J_per_m2": {"r²SCAN+rVV10": 3.783, "PBEsol": 3.634, "RPBE": 2.906, "LDA": 3.815}, "vicinal_face's_work_function_eV": {"r²SCAN+rVV10": 4.72, "PBEsol": 4.76, "RPBE": 4.47, "LDA": 5.0}, "step_dipole_debye_per_period": {"r²SCAN+rVV10": 0.231, "PBEsol": 0.228, "RPBE": 0.216, "LDA": 0.225}, "change_in_PBEsol's_dipole_on_the_thinner_slab": "-0.017 debye (7%)", "in_PBEsol": {"missing_neighbours_per_period_beyond_the_terraces'": 3.0, "estimate_from_the_terrace's_energy_and_square_roots_of_neighbour_counts_meV_per_period": 1354, "fall_in_the_step's_energy_by_relaxation_meV_per_period": 70, "slab": {"face": "(6-1-50)", "atoms": {"Ru": 86}, "thickness_in_the_terrace's_layers": 7.8, "cell_ang": [[4.235, 0.0, 0.0], [0.0, 14.959, 0.0], [0.0, 0.0, 30.1]], "upper_face's_atoms_that_lack_neighbours": ["Ru at 3.18 2.59 23.94; 7 neighbours; moved by +0.00 -0.07 -0.16; bonds -2.3%; d centre -2.57 eV", "Ru at 3.18 0.04 23.55; 8 neighbours; moved by +0.00 +0.04 -0.13; bonds -2.1%; d centre -2.74 eV", "Ru at 1.06 4.11 23.44; 7 neighbours; moved by +0.00 +0.00 -0.11; bonds -1.6%; d centre -2.46 eV", "Ru at 3.18 12.32 23.15; 8 neighbours; moved by +0.00 +0.01 -0.12; bonds -1.5%; d centre -2.69 eV", "Ru at 1.06 1.45 23.11; 10 neighbours; moved by +0.00 +0.01 -0.02; bonds -1.1%; d centre -3.13 eV", "Ru at 3.18 9.68 22.76; 8 neighbours; moved by +0.00 +0.03 -0.10; bonds -1.5%; d centre -2.68 eV", "Ru at 1.06 13.75 22.70; 10 neighbours; moved by +0.00 +0.00 -0.01; bonds -0.6%; d centre -3.01 eV", "Ru at 3.18 7.01 22.38; 8 neighbours; moved by +0.00 +0.01 -0.05; bonds -0.9%; d centre -2.61 eV", "Ru at 1.06 11.09 22.29; 10 neighbours; moved by +0.00 -0.01 -0.01; bonds -0.7%; d centre -3.05 eV", "Ru at 3.18 4.36 22.02; 11 neighbours; moved by +0.00 +0.02 +0.00; bonds -0.7%; d centre -3.28 eV", "Ru at 1.06 8.43 21.88; 10 neighbours; moved by +0.00 -0.02 +0.00; bonds -0.4%; d centre -3.00 eV", "Ru at 1.06 5.75 21.46; 11 neighbours; moved by +0.00 -0.04 +0.00; bonds -0.7%; d centre -3.21 eV"]}}}, {"ending": "the second, in which the atom with fewest neighbours is Ru, with 5", "step_energy_meV_per_period": {"r²SCAN+rVV10": 1108, "PBEsol": 1152, "RPBE": 910, "LDA": 1206}, "step_energy_meV_per_ang": {"r²SCAN+rVV10": 260.4, "PBEsol": 272.1, "RPBE": 211.6, "LDA": 285.9}, "agreement": "The methods agree on its sign, and their range is 27% of their mean.", "changes_in_PBEsol's_energy_per_period_in_numerical_checks": {"a slab about 13 Å thick in place of 18": "+18 meV (2%)", "a k-mesh about 1.25 times as coarse each way": "+10 meV (1%)", "the two flat slabs of the nearest thicknesses in place of the line through all": "+18 meV (2%)"}, "trial_with_spin": "In r²SCAN+rVV10, on the relaxation's k-mesh and begun with 1 μB on each transition-metal atom, the thinner slab kept up to 0.69 μB on an atom, and changed in energy by -79 meV for each period of step, with its terrace and all that lies beneath.", "vicinal_face's_surface_energy_J_per_m2": {"r²SCAN+rVV10": 3.782, "PBEsol": 3.651, "RPBE": 2.904, "LDA": 3.834}, "vicinal_face's_work_function_eV": {"r²SCAN+rVV10": 4.59, "PBEsol": 4.65, "RPBE": 4.37, "LDA": 4.89}, "step_dipole_debye_per_period": {"r²SCAN+rVV10": 0.455, "PBEsol": 0.414, "RPBE": 0.398, "LDA": 0.402}, "change_in_PBEsol's_dipole_on_the_thinner_slab": "-0.014 debye (3%)", "in_PBEsol": {"missing_neighbours_per_period_beyond_the_terraces'": 5.0, "estimate_from_the_terrace's_energy_and_square_roots_of_neighbour_counts_meV_per_period": 2312, "fall_in_the_step's_energy_by_relaxation_meV_per_period": 386, "slab": {"face": "(6-1-50)", "atoms": {"Ru": 86}, "thickness_in_the_terrace's_layers": 7.8, "cell_ang": [[4.235, 0.0, 0.0], [0.0, 14.959, 0.0], [0.0, 0.0, 30.5]], "upper_face's_atoms_that_lack_neighbours": ["Ru at 3.18 4.06 24.19; 5 neighbours; moved by +0.00 +0.08 -0.32; bonds -4.6%; d centre -2.50 eV", "Ru at 3.18 1.32 23.95; 8 neighbours; moved by +0.00 +0.00 -0.14; bonds -1.5%; d centre -2.67 eV", "Ru at 3.18 13.67 23.55; 8 neighbours; moved by +0.00 +0.04 -0.13; bonds -1.5%; d centre -2.68 eV", "Ru at 1.06 2.82 23.46; 9 neighbours; moved by +0.00 +0.04 -0.07; bonds -1.0%; d centre -2.93 eV", "Ru at 3.18 10.98 23.16; 8 neighbours; moved by +0.00 +0.01 -0.10; bonds -1.4%; d centre -2.65 eV", "Ru at 1.06 0.17 23.12; 10 neighbours; moved by +0.00 +0.05 +0.00; bonds -0.6%; d centre -3.05 eV", "Ru at 3.18 8.33 22.75; 8 neighbours; moved by +0.00 +0.00 -0.10; bonds -1.2%; d centre -2.66 eV", "Ru at 1.06 12.43 22.69; 10 neighbours; moved by +0.00 +0.00 -0.01; bonds -0.4%; d centre -3.00 eV", "Ru at 3.18 5.65 22.48; 9 neighbours; moved by +0.00 -0.02 +0.06; bonds -0.6%; d centre -2.96 eV", "Ru at 1.06 9.77 22.29; 10 neighbours; moved by +0.00 +0.00 +0.01; bonds -0.5%; d centre -3.02 eV", "Ru at 1.06 7.08 21.87; 10 neighbours; moved by +0.00 -0.04 +0.01; bonds -0.1%; d centre -2.96 eV", "Ru at 1.06 4.46 21.44; 11 neighbours; moved by +0.00 -0.01 +0.00; bonds -0.1%; d centre -3.15 eV"]}}}], "terrace's_surface_energy_J_per_m2": {"r²SCAN+rVV10": 3.547, "PBEsol": 3.401, "RPBE": 2.714, "LDA": 3.57}, "terrace's_work_function_eV": {"r²SCAN+rVV10": 4.86, "PBEsol": 4.89, "RPBE": 4.6, "LDA": 5.14}, "bulk_lattices_ang": {"r²SCAN+rVV10": {"a": 2.701, "c": 4.253}, "PBEsol": {"a": 2.687, "c": 4.235}, "RPBE": {"a": 2.728, "c": 4.299}, "LDA": {"a": 2.675, "c": 4.219}}, "doubts": ["Some of these results are doubtful; see the notes after them."], "notes_on_the_results": {"doubts": ["Of the first ending: In r²SCAN+rVV10, spin lowers the thinner slab by 173 meV for each period of step, so that method's values, which are without spin, aren't of its lowest state. The other methods weren't tried with spin.", "Of the second ending: In r²SCAN+rVV10, spin lowers the thinner slab by 79 meV for each period of step, so that method's values, which are without spin, aren't of its lowest state. The other methods weren't tried with spin."]}, "run_times": ["r²SCAN+rVV10 fit of a bulk lattice, in VASP (2 atoms): 517 s on 16 vCPUs (AMD EPYC).", "PBEsol fit of a bulk lattice, in VASP (2 atoms): 189 s on 16 vCPUs (AMD EPYC).", "RPBE fit of a bulk lattice, in VASP (2 atoms): 158 s on 16 vCPUs (AMD EPYC).", "LDA fit of a bulk lattice, in VASP (2 atoms): 156 s on 16 vCPUs (AMD EPYC).", "PBEsol relaxation of a slab, in VASP, 4 runs (62 to 86 atoms): 1,344 to 2,671 s each on 32 vCPUs (AMD EPYC).", "r²SCAN+rVV10 single point of a slab, in VASP, 6 runs (62 to 86 atoms): 407 to 9,528 s each on 32 vCPUs (AMD EPYC, Intel Xeon).", "PBEsol relaxation of a slab, in VASP, 9 runs (6 to 22 atoms): 118 to 2,044 s each on 16 vCPUs (AMD EPYC).", "r²SCAN+rVV10 single point of a slab, in VASP, 10 runs (6 to 22 atoms): 317 to 4,552 s each on 16 vCPUs (AMD EPYC, Intel Xeon).", "PBEsol single point of a slab, in VASP, 6 runs (62 to 86 atoms): 2,088 to 5,425 s each on 32 vCPUs (AMD EPYC).", "PBEsol single point of a slab, in VASP, 9 runs (6 to 22 atoms): 111 to 2,031 s each on 16 vCPUs (AMD EPYC, Intel Xeon).", "RPBE single point of a slab, in VASP, 2 runs (86 atoms): 5,416 to 5,418 s each on 32 vCPUs (AMD EPYC).", "RPBE single point of a slab, in VASP, 9 runs (6 to 22 atoms): 86 to 2,739 s each on 16 vCPUs (AMD EPYC).", "LDA single point of a slab, in VASP, 2 runs (86 atoms): 4,312 to 4,423 s each on 32 vCPUs (AMD EPYC).", "LDA single point of a slab, in VASP, 9 runs (6 to 22 atoms): 124 to 2,633 s each on 16 vCPUs (AMD EPYC, Intel Xeon)."]}